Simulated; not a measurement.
{"formula": "BaPbGeO4", "space_group": "P2_12_12_1", "property": "electric field gradients and quadrupole couplings", "method": {"name": "r²SCAN", "program": "dft", "known_error": "In our tests on 74 crystals, 83 quadrupole couplings of various elements lay typically 10% from the measured ones, and within 25% four times in five, though small ones can be far off."}, "notes": ["The gradients are for atoms at rest. Vzz is the tensor's principal value of largest size. A coupling is the size of eQVzz/h, for the isotope's tabulated quadrupole moment Q (Stone, IAEA, INDC(NDS)-0833, 2021). A site's number counts its element's sites in the structure's order.", "Spin–orbit coupling is left out, which can move the gradients at and beside Pb. In our tests it moved some heavy elements' by next to nothing, and Bi's in Bi₂Se₃ by over half.", "We haven't compared a gradient at Pb with measurement, so the known error doesn't cover it.", "The remaining notes are on the crystal's structure and ground state.", "The gap in r²SCAN is typically 20 to 30% too narrow, by our tests.", "With spin–orbit coupling a gap in r²SCAN is usually too narrow, so it needn't be nearer the real one than the gap without."], "caution": "Some of these results are doubtful; see the notes after them.", "values": {"sites": {"Ba": {"Vzz_1e21_V_per_m2": 11.6, "asymmetry": 0.11, "isotope": "137Ba", "quadrupole_coupling_size_MHz": 65.9, "highest_NQR_line_MHz": 33.0}, "Pb": {"Vzz_1e21_V_per_m2": -32.4, "asymmetry": 0.3}, "Ge": {"Vzz_1e21_V_per_m2": -5.05, "asymmetry": 0.55, "isotope": "73Ge", "quadrupole_coupling_size_MHz": 23.9, "highest_NQR_line_MHz": 3.89}, "O1": {"Vzz_1e21_V_per_m2": 7.99, "asymmetry": 0.68, "Vzz_axis": "at 16° to its shortest bond (to Ge)", "isotope": "17O", "quadrupole_coupling_size_MHz": 4.94, "highest_NQR_line_MHz": 1.38}, "O2": {"Vzz_1e21_V_per_m2": 10.3, "asymmetry": 0.24, "Vzz_axis": "towards a neighbouring Ge", "isotope": "17O", "quadrupole_coupling_size_MHz": 6.39, "highest_NQR_line_MHz": 1.9}, "O3": {"Vzz_1e21_V_per_m2": 6.77, "asymmetry": 0.85, "Vzz_axis": "towards a neighbouring Ge", "isotope": "17O", "quadrupole_coupling_size_MHz": 4.19, "highest_NQR_line_MHz": 1.14}, "O4": {"Vzz_1e21_V_per_m2": 8.22, "asymmetry": 0.24, "Vzz_axis": "towards a neighbouring Ge", "isotope": "17O", "quadrupole_coupling_size_MHz": 5.09, "highest_NQR_line_MHz": 1.51}}}, "structure": {"cell": {"a": 6.23, "b": 7.69, "c": 10.209}, "sites": [["Ba", "4a", 0.0222, 0.2503, 0.2142], ["Pb", "4a", 0.0688, 0.4508, 0.5909], ["Ge", "4a", 0.0198, 0.958, 0.5902], ["O", "4a", 0.0636, 0.5496, 0.0603], ["O", "4a", 0.0885, 0.7388, 0.5553], ["O", "4a", 0.2, 0.4829, 0.801], ["O", "4a", 0.2434, 0.0482, 0.6662]], "relaxed_in": "r²SCAN", "starting_structure": "a calculated one from the Materials Project"}, "ground_state": {"method": "r²SCAN", "program": "dft", "energy_above_hull_meV_per_atom": 0, "magnetic_order": "none"}, "notes_on_the_results": {"notes": ["By Löwdin's projections, O1's p orbital along the axis of Vzz holds 1.54 electrons, and the two across it 1.75 each on average; O2's p orbital along the axis of Vzz holds 1.51 electrons, and the two across it 1.78 each on average; O4's p orbital along the axis of Vzz holds 1.54 electrons, and the two across it 1.76 each on average. These counts move charge from anions to cations, so they compare only between sites with like neighbours, and to about 0.03 electron. In our tests such counts followed large changes of a gradient, but not always those of about 10%.", "Where the asymmetry is near 1, Vzz's sign and axis say little."]}, "run_times": {"this_property": ["r²SCAN single point with electric field gradients (28 atoms, 72 k-points): 27 s on 16 vCPUs (AMD EPYC).", "r²SCAN single point (28 atoms, 72 k-points): 26 s on 16 vCPUs (AMD EPYC).", "Together these used 14 vCPU-minutes."]}}